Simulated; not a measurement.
{"formula": "LaIr2", "space_group": "Fd-3m", "property": "surface energy and work function", "of": {"face": "(1 0 0)", "terminations": ["La, with 2 Ir at 0.96 Å beneath it as cut", "2 Ir, with La at 0.96 Å beneath it as cut"]}, "method": {"name": "r²SCAN on a slab", "program": "dft", "known_error": "In our r²SCAN tests, work functions were 0.2 eV too low on average and up to 0.7 (37 faces of 16 crystals), and five elements' mean surface energies within 21% of measurement; compounds' are untested."}, "notes": ["The surface stress is rough: in our test on one face of a metal, it went from 0.8 to 1.9 N/m with the mesh and the thickness.", "The cut breaks 33.7 La–Ir (3.19 Å), 13.5 Ir–Ir (2.72 Å) and 6.7 La–La (3.34 Å) bonds per nm², for the two new faces together.", "The slab's two sides differ, so its energy and stress are their means, and any pair of numbers is in the order of the terminations.", "The slab is bare and stoichiometric. A learned potential (PET-OMat) chose its cut and starting positions, from which r²SCAN relaxed it, with its middle held. A reconstruction may have been missed, and no other thickness was tried.", "The values leave out spin–orbit coupling."], "caution": "The crystal's structure or ground state is in some doubt; see the notes after the results.", "values": {"mean_surface_energy_J_per_m2": 1.86, "work_function_eV": [2.81, 4.15], "mean_tensile_surface_stress_averaged_over_directions_N_per_m": 2.0, "outer_atoms_move_out_from_slab_middle_A": [{"La": -0.12}, {"Ir": -0.3}]}, "structure": {"origin_choice": 2, "cell": {"a": 7.702}, "sites": [["La", "8a", 0.125, 0.125, 0.125], ["Ir", "16d", 0.5, 0.5, 0.5]], "relaxed_in": "r²SCAN", "starting_structure": "a measured one from the Crystallography Open Database", "slab": {"atoms": 24, "thickness_A": 15.4, "surface_cell": {"a": 5.45, "b": 5.45, "gamma": 90.0}}}, "ground_state": {"method": "r²SCAN", "program": "dft", "energy_above_hull_meV_per_atom": 0, "magnetic_order": "none"}, "notes_on_the_results": {"notes": ["Another cut of this face gives 1.79 J/m².", "Another cut of this face gives 1.77 J/m².", "The remaining notes are on the crystal's structure and ground state.", "Spin–orbit coupling takes the ground state's density of states at the Fermi level from 0.31 to 0.56 per eV per atom. So large a change may come from a sharp peak, and is then unreliable."]}, "run_times": {"this_property": ["The learned potential PET-OMat, first guess at the structure, which DFT may not use (6 atoms): 8 s on 4 vCPUs (AMD EPYC).", "The learned potential PET-OMat, screening and relaxations of candidate slabs, 3 runs (at most 112 atoms): from 37 s (1 face) to 2.1 min (7 faces) on 16 vCPUs (AMD EPYC), summing to 3.4 min.", "r²SCAN relaxation in a fixed cell, 7 runs (cell with vacuum): from 26 s (18 atoms, 49 k-points, 5 steps) to 1.7 min (48 atoms, 25 k-points, 6 steps) on 16 vCPUs (AMD EPYC), summing to 8.0 min.", "r²SCAN single point, 10 runs: from 17 s (18 atoms, 100 k-points, cell with vacuum) to 1.8 min (30 atoms, 80 k-points, cell with vacuum) on 16 vCPUs (AMD EPYC), summing to 9.4 min.", "r²SCAN single point, 3 runs (6 atoms): from 37 s (1,700 k-points) to 58 s (1,920 k-points) on 4 vCPUs (AMD EPYC), summing to 2.3 min.", "Together these used 5.7 vCPU-hours.", "These runs were for 7 cuts of its faces together."]}}